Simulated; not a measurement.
{"formula": "Sr2Ni9Ge", "space_group": "Cmmm", "property": "band gap", "method": {"name": "HSE06, without phonons or spin–orbit coupling", "program": "dft", "known_error": "In our tests HSE06 closed several narrow gaps, of up to 0.3 eV, and an optical one of 0.75 eV. A zero can also be false where the real crystal has a lower symmetry."}, "notes": ["The remaining notes are on the crystal's structure and ground state.", "r²SCAN can give a metal moments that are too large, or that the real one lacks, and can choose the wrong order."], "caution": "The crystal's structure or ground state is in some doubt; see the notes after the results.", "structure": {"cell": {"a": 5.097, "b": 8.631, "c": 7.829}, "sites": [["Sr", "4k", 0, 0, 0.2408], ["Ni", "2b", 0.5, 0, 0], ["Ni", "4e", 0.25, 0.25, 0], ["Ni", "4f", 0.25, 0.25, 0.5], ["Ni", "8n", 0, 0.3348, 0.2484], ["Ge", "2c", 0.5, 0, 0.5]], "relaxed_in": "r²SCAN", "starting_structure": "a calculated one, made by putting other elements into a structure from the Materials Project or the Crystallography Open Database and relaxing it with the learned potential PET-OMat"}, "values": {"band_gap_eV": 0.0}, "ground_state": {"method": "r²SCAN", "program": "dft", "energy_above_hull_meV_per_atom": 78, "band_gap_eV": 0.0, "magnetic_order": "ferromagnetic", "kind_of_order_is_decided_in_this_method": false}, "notes_on_the_results": {"notes": ["Neither spin has a gap at the Fermi level in HSE06.", "The remaining notes are on the crystal's structure and ground state.", "The magnetic order is undecided, since the lowest states are too close to rank with confidence."]}, "run_times": {"this_property": ["HSE06 single point with band energies (12 atoms, 108 k-points, bands at 14 k-points, spin-polarised): 2.5 min on 16 vCPUs (AMD EPYC).", "HSE06 single point (12 atoms, 108 k-points, spin-polarised): 61 s on 16 vCPUs (AMD EPYC).", "Together these used 56 vCPU-minutes."]}}